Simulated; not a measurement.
{"formula": "KRuCl6", "space_group": "R-3", "property": "altermagnetism and spin splitting", "method": {"name": "r²SCAN+rVV10", "program": "dft", "known_error": "Its classing of a given order agreed with a second analysis for all 137 antiferromagnets in our tests, so it is as sure as the calculated order and structure."}, "notes": ["In the calculated order, spins are opposed in all of the Ru–Ru pairs at 5.93 Å and in none at 7.58 Å. The real crystal's pattern can be another.", "The remaining notes are on the crystal's structure and ground state.", "Without a U, the gap in r²SCAN+rVV10 of a compound with moments on an open d shell can be several times too narrow.", "r²SCAN+rVV10 can choose the wrong magnetic order, or give one to a crystal that really has none."], "caution": "The crystal's structure or ground state is in some doubt; see the notes after the results.", "values": {"is_altermagnet": false, "largest_spin_moment_within_a_sphere_μB": 1.73}, "structure": {"cell": {"a": 9.122, "c": 8.176}, "sites": [["K", "3a", 0, 0, 0], ["Ru", "3b", 0, 0, 0.5], ["Cl", "18f", 0.0533, 0.2264, 0.6643]], "relaxed_in": "r²SCAN+rVV10", "starting_structure": "a calculated one, made by putting other elements into a structure from the Materials Project or the Crystallography Open Database and relaxing it with the learned potential PET-OMat"}, "ground_state": {"method": "r²SCAN+rVV10", "program": "dft", "energy_above_hull_meV_per_atom": 1, "magnetic_order": "antiferromagnetic"}, "notes_on_the_results": {"notes": ["It isn't an altermagnet, since a translation takes one spin's atoms to the other's, which makes the two spins' bands the same at every k-point. None of the orders that were searched is one.", "The remaining notes are on the crystal's structure and ground state.", "The ground state leaves out spin–orbit coupling, which is strong on Ru, and can change or remove the moments, and with them the order and any gap."]}}